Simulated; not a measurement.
{"formula": "YTiZn4", "space_group": "F-43m", "property": "magnetocrystalline anisotropy and orbital moments", "method": {"name": "r²SCAN with spin–orbit coupling, by second variation with a local stand-in for r²SCAN's exchange–correlation kernel in the spins' response", "program": "dft", "known_error": "We haven't tested its orbital moments against measurements."}, "notes": ["These values belong to the calculated collinear order, which may well not be the real one, and another order would have others.", "Orbital moments are means over a site's atoms, within atomic spheres, in second variation, and positive where parallel to the atom's spin.", "The finest k-mesh has 343 points, with 67 empty bands and a smearing of 0.1 eV.", "The remaining notes are on the crystal's structure and ground state.", "r²SCAN can give a metal moments that are too large, or that the real one lacks, and can choose the wrong order."], "caution": "The crystal's structure or ground state is in some doubt; see the notes after the results.", "values": {"anisotropy_constant_MJ_per_m3": null, "spin_magnetisation_T": 0.27, "orbital_moments_μB": {"spins along a": {"Y": -0.003, "Ti": -0.022}}}, "structure": {"cell": {"a": 7.412}, "sites": [["Y", "4a", 0, 0, 0], ["Ti", "4c", 0.25, 0.25, 0.25], ["Zn", "16e", 0.6242, 0.6242, 0.6242]], "relaxed_in": "r²SCAN", "starting_structure": "a calculated one from the Alexandria database"}, "ground_state": {"method": "r²SCAN", "program": "dft", "energy_above_hull_meV_per_atom": 69, "magnetic_order": "ferromagnetic", "kind_of_order_is_decided_in_this_method": false}, "notes_on_the_results": {"notes": ["Spin–orbit coupling is added to the collinear state by second variation. In r²SCAN the spin moments within atomic spheres are Y 0.26, Ti 1.52 μB.", "The crystal and its order are cubic, so to second order in the coupling no direction is favoured. The fourth-order constant that is left isn't calculated. In a metal it is usually some hundredths of a MJ/m³, but can be much more where an atom has a large orbital moment.", "The remaining notes are on the crystal's structure and ground state.", "The magnetic order is undecided, since the lowest states are too close to rank with confidence."]}, "run_times": {"this_property": ["r²SCAN single point with force-theorem magnetic anisotropy (6 atoms, 7×7×7 k-mesh, spin-polarised): 50 s on 4 vCPUs (Intel Xeon)."]}}